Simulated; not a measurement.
{"molecule": "RuCpMe", "what": "How (cyclopentadienyl)(methyl)ruthenium ionises, takes up an electron and breaks into ions, in the gas", "formula": "C6H8Ru", "ligands": {"Cp": "cyclopentadienyl", "Me": "methyl"}, "about": "Each species is calculated as one molecule in vacuum, in its lowest form found. Molecules are chosen to fill series, and some have never been made.", "series": ["The ions of MCpMe, in the gas", "The ions of RuMeX, in the gas", "The ions of RuCpX, in the gas", "The ions of RuCp₂₋ₙMeₙ, in the gas", "The ions of RuCpMe(CO)ₙ, in the gas", "Ions by the loss of Cp from MCpMe, in the gas", "Ions by the loss of X from RuMeX, in the gas", "Ions by the loss of Cp from RuCpX, in the gas", "Ions by the loss of Cp from RuCpMe(CO)ₙ, in the gas", "Ions by the loss of Me from MCpMe, in the gas", "Ions by the loss of Me from RuMeX, in the gas", "Ions by the loss of X from RuCpX, in the gas", "Ions by the loss of Me from RuCpMe(CO)ₙ, in the gas"], "method": {"program": "PySCF 2.15.1, with density fitting. Our own code converges most of its orbitals, by direct minimisation, moves the atoms, and does some of its sums in a faster order.", "structures": "Relaxed in ωB97X-D3(BJ) and def2-TZVP (def2-SVP on C and H past 12 atoms), with core potentials beyond Kr, and with diffuse s and p functions for an anion. Differences of its forces gave the harmonic vibrations. Hirshfeld's charges and spins rest on spherical, spin-restricted Hartree–Fock atoms in their ground configurations, with fractional fillings.", "search": "A neutral's shapes, conformers and spins were searched with the learned potential OrbMol-v2, and then with DFT. Each ion was relaxed in its likely spins, first in def2-SVP, from the neutral's structure, from forms that the potential proposed and, with up to 8 atoms, from stretched and bent ones. It's the lowest form that any start reached, even if its bonds changed. Other isomers weren't searched for, and may lie lower.", "energies": "Differences of single points on those structures, with all electrons and scalar relativity (X2C), in x2c-TZVPPall with diffuse s, p and d functions (on H, x2c-TZVPall with a diffuse s). Each electronic state is the lowest found in ωB97X-D3(BJ), and the other methods start from it. Open shells are unrestricted, and so is a singlet where that was found to lower it. The main method is ωB97M-V, whose VV10 term is added after convergence, and B2GP-PLYP is a double hybrid. Each species has the spin that is lowest in ωB97M-V, unless all three other functionals put another lower. PBE0, and r²SCAN more so, tend to spread a hole or an extra electron too widely, which makes such ions too stable. An anion counts only if it holds its electron, in ωB97M-V and at its own structure, since the energy of one that doesn't depends on the basis.", "CCSD(T)": "On BHandHLYP's determinant of the same state, in x2c-QZVPPall with diffuse s to f functions (on H, x2c-TZVPPall with diffuse s and p). The empty orbitals are cut to the natural ones with fillings over about 10⁻⁴, and MP2 adds the rest. The valence is correlated, with the outer core of groups 1 to 12 and the filled d shell of groups 13 and 14. It isn't extrapolated to a complete basis.", "shared_terms": "Every method's value includes the same spin–orbit shift, from two-component X2C with Boettger's screening, in a split-valence basis, with 30% exact and 70% non-collinear Slater exchange, whose spin part is scaled where a transition metal's spin would otherwise change. In tests that scaling itself lowered a state by up to 0.14 eV (2% of an ionisation energy), and which states had it isn't recorded. The shift can also miss much of a degenerate level's lowering, which matters most in small radicals of heavy metals. Adiabatic values and thresholds are for 0 K, with the same unscaled zero-point energies. Vertical ones have none. An affinity is positive where the anion lies below the neutral.", "neutrals_whose_search_was_refined_in_PBE0-D3(BJ)_in_dft": ["Cp", "RuCp", "CH3"]}, "checks_against_measurements": ["On 24 measured vertical ionisation energies of transition metals' compounds (d⁰ and d¹⁰ halides and oxides, metallocenes and two carbonyls), ωB97M-V is off by a mean of 0.22 eV (2.3%), which passes the limit of 5% that was set beforehand, as do its trends. It had no case like this one, so this counts as unchecked.", "On 23 measured adiabatic ionisation energies of transition metals' compounds (small oxides, carbonyls, Cp compounds and three monofluorides), ωB97M-V is off by a mean of 0.22 eV (2.9%), which passes the limit of 5% that was set beforehand, as do its trends. It had no case like this one, so this counts as unchecked.", "On 36 measured adiabatic electron affinities of transition metals' compounds (mostly oxides and carbonyls, with only two halides), ωB97M-V is off by a mean of 0.20 eV (9.8%), which passes the limit of 12% that was set beforehand, as do its trends. It had no case like this one, so this counts as unchecked.", "On 14 measured vertical detachment energies (two thirds of them of metal halides' closed-shell anions), ωB97M-V is off by a mean of 0.13 eV (2.7%), but that is too few to judge. It gave no value for 1 more. Its mean signed error is -2.0%, and its largest is 0.22 eV. Its differences between related molecules are 17% off, and 5 of the 5 that are clearly not zero have the right sign. The other methods' mean errors are PBE0-D3(BJ) 11.1% on 14, r²SCAN-D4 15.0% on 14, B2GP-PLYP-D3(BJ) 5.4% on 14, CCSD(T) 1.2% on 14.", "On 16 measured thresholds of dissociative ionisation (of halomethanes, three hydrides and three carbonyls), ωB97M-V is off by a mean of 0.25 eV (2.1%), which passes the limit of 3% that was set beforehand, as do its trends. It had no case like this one, so this counts as unchecked.", "Vertical affinities and the other thresholds have no check of their own."], "check_of_the_search": "120 of these molecules, of up to 25 atoms, were drawn at random and calculated again from other starts, with twice the search. Of 63 main-group ones, 59 kept their ionisation energies and adiabatic affinity within 0.05 eV (about 0.5% of an ionisation energy), and in 1 a value changed by over 0.2 eV or only one search found the ion. Of 57 with a transition metal, 54 kept their ionisation energies and adiabatic affinity within 0.05 eV (about 0.5% of an ionisation energy), and in none a value changed by over 0.2 eV or only one search found the ion.", "check_in_a_second_code": "Psi4 1.11 repeated ωB97M-V's single points for 56 small molecules drawn at random, from its own first guess and with no search for the electronic state. Of 99 adiabatic ionisation energies and affinities, 88 agree within 0.02 eV (about 0.2% of an ionisation energy, or 1% of an affinity), and 9 differ by over 0.1 eV. In 8 of those Psi4's total energies are the higher, as they would be if it stopped in a higher state. The median difference is 0.3 meV. ", "doubts": ["Some of these results are doubtful; see the notes after them."], "ionisation": {"vertical_ionisation_energy": {"eV": {"ωB97M-V": 7.18, "PBE0-D3(BJ)": 7.09, "r²SCAN-D4": 7.03, "B2GP-PLYP-D3(BJ)": 7.23, "CCSD(T)": 7.3}, "agreement": "They agree on its sign, and span 0.27 eV (4% of ωB97M-V's).", "of_which_eV": {"spin–orbit": -0.01}}, "adiabatic_ionisation_energy": {"eV": {"ωB97M-V": 6.9, "PBE0-D3(BJ)": 6.83, "r²SCAN-D4": 6.75, "B2GP-PLYP-D3(BJ)": 6.94, "CCSD(T)": 7.01}, "agreement": "They agree on its sign, and span 0.26 eV (4% of ωB97M-V's).", "of_which_eV": {"zero-point": 0.03, "spin–orbit": 0.0}}, "the_ion's_relaxation_from_the_neutral's_structure_in_ωB97M-V_eV": -0.3, "the_orbital_that_is_emptied_in_ωB97M-V": {"percent_on": {"Ru 4d": 77, "C 2p": 20}, "rms_radius_Å": 1.4, "without_that_electron_it_is_a": "doublet"}}, "attachment": {"vertical_electron_affinity": {"eV": {"ωB97M-V": 0.05, "PBE0-D3(BJ)": 0.2, "r²SCAN-D4": 0.28, "B2GP-PLYP-D3(BJ)": 0.1, "CCSD(T)": 0.27}, "agreement": "They leave its sign open, as one is within 0.05 eV of zero, and span 0.23 eV.", "of_which_eV": {"spin–orbit": 0.01}}, "adiabatic_electron_affinity": {"of_which_eV": {"zero-point": 0.07, "spin–orbit": 0.04}}, "anion's_vertical_detachment_energy": {"eV": {"ωB97M-V": 0.58, "PBE0-D3(BJ)": 0.6, "r²SCAN-D4": 0.64, "B2GP-PLYP-D3(BJ)": 0.57, "CCSD(T)": 0.58}, "agreement": "They agree on its sign, and span 0.07 eV (12% of ωB97M-V's).", "of_which_eV": {"spin–orbit": 0.03}}, "the_ion's_relaxation_from_the_neutral's_structure_in_ωB97M-V_eV": -0.23, "the_extra_electron's_orbital_in_the_relaxed_anion_in_ωB97M-V": {"percent_on": {"Ru 4d": 66, "C 2p": 28, "beyond the free atoms' filled and partly filled shells": 4}, "rms_radius_Å": 1.8, "without_that_electron_it_is_a": "singlet"}}, "breaking": {"a_threshold_is": "The least energy that an electron has to bring, for two parts at rest in their lowest forms. An ion can appear later than that, since no barrier or rate of breaking is calculated, and attachment happens only at the molecule's resonances, which aren't calculated either. A negative threshold means that the step gives out energy. To break a bond into neutrals or an ion pair, an electron usually has to excite the molecule first, which can take several eV more than the energy given. Only the breaks that are listed were calculated, and another, such as one within a ligand or the loss of H2 or HX, may need less.", "breaks": [{"parts": [{"species": "RuMe", "name": "methylruthenium", "spins": {"RuMe": "quartet", "RuMe⁺": "quintet", "RuMe⁻": "triplet"}, "in_ωB97M-V_eV": {"adiabatic ionisation energy": 7.51, "adiabatic electron affinity": 0.7}}, {"species": "Cp", "name": "cyclopentadienyl radical", "spins": {"Cp": "doublet", "Cp⁺": "triplet", "Cp⁻": "singlet"}, "in_ωB97M-V_eV": {"adiabatic ionisation energy": 8.32, "adiabatic electron affinity": 1.78}}], "thresholds": [{"bond dissociation energy at 0 K": "RuCpMe → RuMe + Cp", "eV": {"ωB97M-V": 3.86, "PBE0-D3(BJ)": 3.73, "r²SCAN-D4": 3.79, "B2GP-PLYP-D3(BJ)": 4.18, "CCSD(T)": 4.25}, "agreement": "They agree on its sign, and span 0.52 eV (13% of ωB97M-V's).", "of_which_eV": {"zero-point": -0.19, "spin–orbit": -0.03}}, {"dissociative ionisation": "e⁻ + RuCpMe → RuMe⁺ + Cp + 2 e⁻", "eV": {"ωB97M-V": 11.36, "PBE0-D3(BJ)": 11.19, "r²SCAN-D4": 11.25, "B2GP-PLYP-D3(BJ)": 11.62, "CCSD(T)": 11.67}, "agreement": "They agree on its sign, and span 0.48 eV (4% of ωB97M-V's).", "of_which_eV": {"zero-point": -0.19, "spin–orbit": -0.03}, "dissociation_energy_of_RuCpMe⁺_into_these_in_ωB97M-V_eV": 4.46}, {"dissociative ionisation": "e⁻ + RuCpMe → RuMe + Cp⁺ + 2 e⁻", "eV": {"ωB97M-V": 12.18, "PBE0-D3(BJ)": 11.97, "r²SCAN-D4": 11.99, "B2GP-PLYP-D3(BJ)": 12.36, "CCSD(T)": 12.64}, "agreement": "They agree on its sign, and span 0.67 eV (6% of ωB97M-V's).", "of_which_eV": {"zero-point": -0.11, "spin–orbit": -0.03}, "dissociation_energy_of_RuCpMe⁺_into_these_in_ωB97M-V_eV": 5.27}, {"dissociative attachment": "e⁻ + RuCpMe → RuMe⁻ + Cp", "eV": {"ωB97M-V": 3.16, "PBE0-D3(BJ)": 3.09, "r²SCAN-D4": 3.01, "B2GP-PLYP-D3(BJ)": 3.59, "CCSD(T)": 3.41}, "agreement": "They agree on its sign, and span 0.58 eV (18% of ωB97M-V's).", "of_which_eV": {"zero-point": -0.21, "spin–orbit": -0.03}, "dissociation_energy_of_RuCpMe⁻_into_these_in_ωB97M-V_eV": 3.55}, {"dissociative attachment": "e⁻ + RuCpMe → RuMe + Cp⁻", "eV": {"ωB97M-V": 2.08, "PBE0-D3(BJ)": 2.0, "r²SCAN-D4": 2.1, "B2GP-PLYP-D3(BJ)": 2.34, "CCSD(T)": 2.43}, "agreement": "They agree on its sign, and span 0.43 eV (21% of ωB97M-V's).", "of_which_eV": {"zero-point": -0.19, "spin–orbit": -0.03}, "dissociation_energy_of_RuCpMe⁻_into_these_in_ωB97M-V_eV": 2.46}, {"ion pair": "e⁻ + RuCpMe → RuMe⁺ + Cp⁻ + e⁻", "eV": {"ωB97M-V": 9.58, "PBE0-D3(BJ)": 9.46, "r²SCAN-D4": 9.56, "B2GP-PLYP-D3(BJ)": 9.78, "CCSD(T)": 9.85}, "agreement": "They agree on its sign, and span 0.39 eV (4% of ωB97M-V's).", "of_which_eV": {"zero-point": -0.19, "spin–orbit": -0.03}}]}, {"parts": [{"species": "RuCp", "name": "(cyclopentadienyl)ruthenium", "spins": {"RuCp": "doublet", "RuCp⁺": "singlet", "RuCp⁻": "quintet"}, "in_ωB97M-V_eV": {"adiabatic ionisation energy": 5.74, "adiabatic electron affinity": 0.48}}, {"species": "CH3", "name": "methyl radical", "spins": {"CH3": "doublet", "CH3⁺": "singlet", "CH3⁻": "singlet"}, "in_ωB97M-V_eV": {"adiabatic ionisation energy": 9.74, "adiabatic electron affinity": 0.05}}], "thresholds": [{"bond dissociation energy at 0 K": "RuCpMe → RuCp + CH3", "eV": {"ωB97M-V": 2.88, "PBE0-D3(BJ)": 2.87, "r²SCAN-D4": 2.9, "B2GP-PLYP-D3(BJ)": 2.97, "CCSD(T)": 3.06}, "agreement": "They agree on its sign, and span 0.19 eV (7% of ωB97M-V's).", "of_which_eV": {"zero-point": -0.21, "spin–orbit": -0.02}}, {"dissociative ionisation": "e⁻ + RuCpMe → RuCp⁺ + CH3 + 2 e⁻", "eV": {"ωB97M-V": 8.62, "PBE0-D3(BJ)": 8.61, "r²SCAN-D4": 8.64, "B2GP-PLYP-D3(BJ)": 8.56, "CCSD(T)": 8.72}, "agreement": "They agree on its sign, and span 0.16 eV (2% of ωB97M-V's).", "of_which_eV": {"zero-point": -0.1, "spin–orbit": 0.0}, "dissociation_energy_of_RuCpMe⁺_into_these_in_ωB97M-V_eV": 1.71}, {"dissociative ionisation": "e⁻ + RuCpMe → RuCp + CH3⁺ + 2 e⁻", "eV": {"ωB97M-V": 12.61, "PBE0-D3(BJ)": 12.87, "r²SCAN-D4": 13.05, "B2GP-PLYP-D3(BJ)": 12.74, "CCSD(T)": 12.87}, "agreement": "They agree on its sign, and span 0.44 eV (3% of ωB97M-V's).", "of_which_eV": {"zero-point": -0.16, "spin–orbit": -0.02}, "dissociation_energy_of_RuCpMe⁺_into_these_in_ωB97M-V_eV": 5.71}, {"dissociative attachment": "e⁻ + RuCpMe → RuCp⁻ + CH3", "eV": {"ωB97M-V": 2.4, "PBE0-D3(BJ)": 2.32, "r²SCAN-D4": 2.21, "B2GP-PLYP-D3(BJ)": 2.57, "CCSD(T)": 2.52}, "agreement": "They agree on its sign, and span 0.36 eV (15% of ωB97M-V's).", "of_which_eV": {"zero-point": -0.22, "spin–orbit": -0.02}, "dissociation_energy_of_RuCpMe⁻_into_these_in_ωB97M-V_eV": 2.79}, {"dissociative attachment": "e⁻ + RuCpMe → RuCp + CH3⁻", "eV": {"ωB97M-V": 2.83, "PBE0-D3(BJ)": 2.95, "r²SCAN-D4": 3.03, "B2GP-PLYP-D3(BJ)": 3.01, "CCSD(T)": 3.01}, "agreement": "They agree on its sign, and span 0.20 eV (7% of ωB97M-V's).", "of_which_eV": {"zero-point": -0.24, "spin–orbit": -0.02}, "dissociation_energy_of_RuCpMe⁻_into_these_in_ωB97M-V_eV": 3.21}, {"ion pair": "e⁻ + RuCpMe → RuCp⁺ + CH3⁻ + e⁻", "eV": {"ωB97M-V": 8.56, "PBE0-D3(BJ)": 8.68, "r²SCAN-D4": 8.77, "B2GP-PLYP-D3(BJ)": 8.61, "CCSD(T)": 8.66}, "agreement": "They agree on its sign, and span 0.21 eV (2% of ωB97M-V's).", "of_which_eV": {"zero-point": -0.13, "spin–orbit": 0.0}}]}], "notes": ["In ωB97M-V the lowest dissociative ionisation here is e⁻ + RuCpMe → RuCp⁺ + CH3 + 2 e⁻, at 8.62 eV. It's the lowest in the other methods too.", "In ωB97M-V the lowest dissociative attachment here is e⁻ + RuCpMe → RuMe + Cp⁻, at 2.08 eV. It's the lowest in the other methods too."]}, "structures": [{"species": "RuCpMe", "spin": "singlet", "spins_relaxed": ["singlet", "triplet", "quintet"], "starts_relaxed": {"by the learned potential": 38, "by DFT": 3}, "in_ωB97X-D3(BJ)": {"parts": [{"part": "Ru", "count": 1, "Hirshfeld_charge_e": 0.37}, {"part": "Cp", "count": 1, "distances_Å": {"Ru–C": [2.071, 2.072, 2.125, 2.127, 2.223]}, "Hirshfeld_charge_e": -0.11}, {"part": "Me", "count": 1, "distances_Å": {"Ru–C": 2.049}, "Hirshfeld_charge_e": -0.25}], "angles_degrees": {"C–Ru–Cp": [140]}, "zero_point_energy_eV": 3.257, "atoms_Å": "Ru 0.000 0.000 0.000; C 1.871 -0.947 -0.342; C 1.709 -0.031 -1.422; C 0.466 -0.337 -2.047; C -0.106 -1.506 -1.419; C 0.775 -1.889 -0.350; H 2.699 -0.951 0.367; H 2.375 0.793 -1.676; H 0.022 0.212 -2.879; H -1.024 -2.011 -1.718; H 0.655 -2.740 0.319; C -1.597 -0.194 1.268; H -1.236 0.115 2.276; H -2.132 -1.150 1.380; H -2.338 0.578 0.958"}}, {"species": "RuCpMe⁺", "spin": "doublet", "⟨S²⟩_in_ωB97M-V": 0.76, "spins_relaxed": ["doublet", "quartet"], "starts_relaxed": {"by the learned potential": 28, "by DFT": 3}, "in_ωB97X-D3(BJ)": {"parts": [{"part": "Ru", "count": 1, "Hirshfeld_charge_e": 0.62, "Hirshfeld_spin": 0.81}, {"part": "Cp", "count": 1, "distances_Å": {"Ru–C": [2.091, 2.091, 2.179, 2.179, 2.31]}, "Hirshfeld_charge_e": 0.39, "Hirshfeld_spin": 0.09}, {"part": "Me", "count": 1, "distances_Å": {"Ru–C": 1.984}, "Hirshfeld_charge_e": 0.0, "Hirshfeld_spin": 0.11}], "angles_degrees": {"C–Ru–Cp": [127]}, "zero_point_energy_eV": 3.282, "atoms_Å": "Ru 0.000 0.000 0.000; C -1.842 -0.084 -0.987; C -1.358 -1.446 -0.901; C -1.328 -1.833 0.463; C -1.650 -0.692 1.243; C -2.024 0.388 0.353; H -2.051 0.463 -1.907; H -1.099 -2.080 -1.751; H -0.983 -2.795 0.849; H -1.653 -0.642 2.333; H -2.399 1.366 0.657; C 0.460 1.840 -0.583; H 0.976 2.227 0.326; H 1.204 1.627 -1.384; H -0.272 2.575 -0.939"}}, {"species": "RuCpMe⁻", "spin": "doublet", "⟨S²⟩_in_ωB97M-V": 0.77, "spins_relaxed": ["doublet", "quartet"], "electronic_energies_of_other_low_spins_over_this_one_eV": {"quartet": {"ωB97M-V": 0.05, "PBE0-D3(BJ)": 0.09, "r²SCAN-D4": 0.11, "B2GP-PLYP-D3(BJ)": 0.2}}, "starts_relaxed": {"by the learned potential": 44, "by DFT": 4}, "in_ωB97X-D3(BJ)": {"parts": [{"part": "Ru", "count": 1, "Hirshfeld_charge_e": 0.12, "Hirshfeld_spin": 0.84}, {"part": "Cp", "count": 1, "distances_Å": {"Ru–C": [2.13, 2.134, 2.286, 2.29, 2.32]}, "Hirshfeld_charge_e": -0.68, "Hirshfeld_spin": 0.1}, {"part": "Me", "count": 1, "distances_Å": {"Ru–C": 2.121}, "Hirshfeld_charge_e": -0.43, "Hirshfeld_spin": 0.06}], "angles_degrees": {"C–Ru–Cp": [141]}, "zero_point_energy_eV": 3.187, "atoms_Å": "Ru 0.000 0.000 0.000; C 0.725 -0.247 -2.158; C 0.118 -1.417 -1.592; C 0.944 -1.850 -0.473; C 2.050 -0.943 -0.365; C 1.875 0.070 -1.364; H 0.369 0.312 -3.024; H -0.743 -1.953 -1.997; H 0.809 -2.768 0.103; H 2.869 -1.001 0.353; H 2.538 0.923 -1.523; C -1.745 -0.327 1.160; H -1.534 -0.228 2.249; H -2.236 -1.313 1.030; H -2.522 0.436 0.920"}}], "notes_on_the_results": {"doubts": ["ωB97M-V is 0.46 eV from CCSD(T) for e⁻ + RuCpMe → RuMe + Cp⁺ + 2 e⁻ (and over 0.35 eV for 2 more thresholds), so the main value is unsure.", "CCSD(T) is unsure, since its triples move it by 0.86 eV for e⁻ + RuCpMe → RuMe⁺ + Cp + 2 e⁻ (and over 0.6 eV for 3 more thresholds).", "The quartet of RuCpMe⁻ lies too close to its doublet to be sure of its spin.", "In the reference determinant of B2GP-PLYP-D3(BJ), RuCpMe⁻ is a mixture of spins (⟨S²⟩ is 0.97, against 0.75 for a pure doublet), which makes B2GP-PLYP-D3(BJ) less sure.", "The triplet of RuMe⁺ lies too close to its quintet to be sure of its spin.", "In ωB97M-V, RuMe⁻ is a mixture of spins (⟨S²⟩ is 2.24, against 2.00 for a pure triplet), and no energy is corrected for that.", "The methods disagree on the spin of RuCp⁻: the triplet is lower in B2GP-PLYP-D3(BJ), by up to 0.09 eV. The relaxed RuCp⁻ is taken as the quintet in every method.", "The methods disagree on the spin of RuCp⁻: in CCSD(T) the triplet, at the neutral's structure, is 0.06 eV below the relaxed quintet that is given, in electronic energy.", "In PBE0-D3(BJ) and r²SCAN-D4, RuCpMe⁻ at the neutral's structure slid away from the electronic state that it started in."]}, "run_times": ["search over shapes, conformers and spins, with the learned potential OrbMol-v2, 2 runs (5 to 15 atoms): 15 to 65 s each on 4 vCPUs (AMD EPYC).", "ωB97X-D3(BJ) relaxations of a neutral species, with its vibrations, and its single points in four functionals and with spin–orbit coupling, and its ions at that structure, its Hartree–Fock orbitals and its dipole in small fields, in PySCF, 2 runs (11 to 15 atoms): 1,286 to 1,467 s each on 8 vCPUs (AMD EPYC, Intel Xeon).", "CCSD(T) in a quadruple-zeta basis, in PySCF, 6 runs (15 atoms): 773 to 4,252 s each on 32 vCPUs (AMD EPYC).", "search over the ions' shapes, conformers and spins, with the learned potential OrbMol-v2, 5 runs (4 to 15 atoms): 18 to 82 s each on 4 vCPUs (AMD EPYC).", "ωB97X-D3(BJ) relaxations of a cation, with its vibrations, and its single points in four functionals and with spin–orbit coupling, in PySCF, 2 runs (11 to 15 atoms): 508 to 698 s each on 8 vCPUs (AMD EPYC).", "ωB97X-D3(BJ) relaxations of an anion, with its vibrations, and its single points in four functionals and with spin–orbit coupling, in PySCF, 2 runs (11 to 15 atoms): 1,244 to 1,809 s each on 8 vCPUs (AMD EPYC, Intel Xeon).", "ωB97X-D3(BJ) relaxations of a neutral species, with its vibrations, and its single points in four functionals and with spin–orbit coupling, and its ions at that structure, its Hartree–Fock orbitals and its dipole in small fields, in PySCF, 3 runs (4 to 10 atoms): 35 to 519 s each on 4 vCPUs (AMD EPYC).", "CCSD(T) in a quadruple-zeta basis, in PySCF, 6 runs (5 to 10 atoms): 108 to 487 s each on 8 vCPUs (AMD EPYC, Intel Xeon).", "ωB97X-D3(BJ) relaxations of a cation, with its vibrations, and its single points in four functionals and with spin–orbit coupling, in PySCF, 3 runs (4 to 10 atoms): 17 to 537 s each on 4 vCPUs (AMD EPYC).", "ωB97X-D3(BJ) relaxations of an anion, with its vibrations, and its single points in four functionals and with spin–orbit coupling, in PySCF, 3 runs (4 to 10 atoms): 29 to 591 s each on 4 vCPUs (AMD EPYC).", "CCSD(T) in a quadruple-zeta basis, in PySCF, 6 runs (11 atoms): 321 to 4,372 s each on 16 vCPUs (AMD EPYC).", "CCSD(T) in a quadruple-zeta basis, in PySCF, 3 runs (4 atoms): 9 to 14 s each on 4 vCPUs (AMD EPYC)."]}